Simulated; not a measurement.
{"fragment": "SiClF3", "formula": "SiClF3", "face": "tetragonal MoSi₂(110)", "about": "Part of a network of reactions for the thermal atomic layer deposition of MoSi2 on itself. The slab was cut from the crystal at rev-vdW-DF2's lattice (a = 3.215, c = 7.867 Å), and is 6.8 Å thick, with its lowest 50% of atoms held and Mo and Si outermost. In rev-vdW-DF2 its surface energy is 8% above that of the lowest face that was tried, (112), at chemical potentials midway between those of the film's equilibria with its two neighbouring solids. In rev-vdW-DF2's tests of this slab with Cl, CO and an adatom, a finer k-mesh than the energies' moved an energy of adsorption by up to 0.005 eV (0.2%), a wider cell (where the site was the same) by 0.007 eV (0.3%), and more held layers by 0.04 eV (2.1%), where the percentages are of those energies' mean size. The film is taken to be this form of the crystal, though it may grow in another, or be amorphous.", "method": "Plane-wave PAW DFT. rev-vdW-DF2 made the structures and vibrations, from starts that learned potentials proposed, and r²SCAN+rVV10, optB88-vdW and RPBE are single points on those structures. optB88-vdW is close kin to rev-vdW-DF2, so their agreement shows little, and RPBE has no dispersion, so it binds large fragments too weakly. A star marks what is adsorbed. Each fragment is alone in its cell on a clean face, where a film that grows is crowded and rough. Energies are electronic, with no zero-point energy unless they say so. The slab is Mo28Si56, with its lowest 42 atoms held, in a cell of 1.25 nm² by 25 Å, with a dipole correction. Its k-mesh is 2×2 shifted for structures and 3×3 for energies, which are extrapolated from a Gaussian smearing of 0.2 eV. Each energy had a search for lower electronic states. rev-vdW-DF2's also tested for a magnet, and the other methods have spin only where it found one. Free molecules and solids were relaxed in rev-vdW-DF2 too, in cells and meshes of their own, and each method has one cutoff for them and the slab. Atoms count as bonded within 1.22 times the sum of their covalent radii plus 0.1 Å, and hollows of different stacking aren't told apart. Wavenumbers are with the slab held still, so by the reduced mass the stretch of a bond to one of its atoms is too low, by up to about half where that atom is much the lighter.", "search": "The learned potential PET-MAD relaxed 112 starts, which were made by bringing the free molecule down onto the face, so a form that lies behind a barrier isn't among them. It then tried 96 changes to the lowest. Another learned potential relaxed 144 more starts. DFT relaxed 5 of the proposed structures.", "known_errors": ["Against 9 binding energies of H, O and small molecules on Ru, Rh and Ir, derived from measurements, the mean absolute error was 0.33 eV (29% of the mean size) in rev-vdW-DF2, 0.49 (43%) in r²SCAN+rVV10, 0.33 (29%) in optB88-vdW and 0.29 (25%) in RPBE. In rev-vdW-DF2, all of them were too strong. RPBE's error is mostly that of NH₃ and two alkanes, which it binds too weakly or not at all. In rev-vdW-DF2, 7 differences between them of over 0.2 eV (0.61 on average) were 25% off, and 100% had the right sign. So rev-vdW-DF2 missed our pass mark (0.2 eV and 25%, with differences under 50% off and 85% right in sign). Trends between faces are barely tested. No measured case had a halogen, a precursor or a large ligand, or was on Mo or a compound.", "A random 75 early fragments were searched again, about three times as hard and from another seed. In rev-vdW-DF2 that found a state over 0.1 eV lower (3% of a mean formation energy) in 6 of them, by at most 0.8 eV. The larger ones among them had had about 50 to 65 starts on PET-MAD, where later ones have 112."], "adsorption_energy_eV": {"reaction": "SiClF3(g) → SiClF3*", "rev-vdW-DF2": -0.47, "r²SCAN+rVV10": -0.54, "optB88-vdW": -0.53, "RPBE": 0.18, "range": "0.72 eV, 167% of their mean size (0.07 eV without RPBE)", "signs": "differ, but only by RPBE's"}, "formation_energy_eV": {"reaction": "3 HF(g) + SiH4(g) + HCl(g) → SiClF3* + 4 H2(g)", "rev-vdW-DF2": -5.11, "r²SCAN+rVV10": -5.51, "optB88-vdW": -5.35, "RPBE": -3.98, "range": "1.53 eV, 31% of their mean size (0.40 eV without RPBE)", "signs": "agree"}, "desorption": {"about": "Whole, by detailed balance with an ideal gas, assuming that every collision sticks with no barrier, on 15 sites a nm². It may react sooner. The adsorbate's atoms vibrate harmonically on a rigid slab, with imaginary modes and those under 50 cm⁻¹ raised to that, which understates the entropy of what is loosely bound.", "°C": [200, 300, 400], "rev-vdW-DF2_zero_point_change_on_adsorbing_eV": 0.02, "free_energy_of_adsorption_at_10_Pa_eV": {"rev-vdW-DF2": [0.72, 0.95, 1.18], "r²SCAN+rVV10": [0.65, 0.88, 1.11], "optB88-vdW": [0.66, 0.89, 1.12]}, "log10_rate_constant_per_s": {"rev-vdW-DF2": [11.5, 12.2, 12.6], "r²SCAN+rVV10": [10.8, 11.6, 12.1], "optB88-vdW": [10.9, 11.7, 12.2], "range": [0.7, 0.6, 0.5]}, "unbound_at_this_structure_or_too_weakly_bound_for_a_rate_in": ["RPBE"]}, "in_rev-vdW-DF2": {"bonded": "Cl to 1 Mo", "bonds_to_the_slab_Å": {"Cl5–Mo(s)": [2.77]}, "own_bonds_Å": {"F1–Si2": 1.58, "Si2–F3": 1.58, "Si2–F4": 1.58, "Si2–Cl5": 2.05}, "bader_charge_e": -0.07, "bader_charges_e": {"F1": -0.83, "Si2": 3.21, "F3": -0.85, "F4": -0.85, "Cl5": -0.75}, "work_function_eV": {"clean": 4.45, "with_it": 4.28}, "d_band_centre_of_the_bonded_atoms_when_clean_eV": -0.11, "largest_move_of_a_slab_atom_Å": 0.03, "wavenumbers_cm-1": "13 33 38 55 57 93 201 212 304 318 320 522 819 963 968", "poses_and_their_eV_above_it_on_the_structures_mesh": [["Cl to 1 Mo", 0.0], ["no bond to the slab", 0.18]], "structure_Å": "F1 0.00 0.00 5.23; Si2 0.06 0.32 3.69; F3 -1.04 1.40 3.35; F4 1.50 0.87 3.34; Cl5 -0.31 -1.43 2.68; Mo(s) -0.25 -1.20 -0.07"}, "run_times": ["a search for a fragment's poses with the learned potential PET-MAD (89 atoms): 609 s on 16 vCPUs (AMD EPYC).", "relaxations with a learned potential, and not DFT (89 atoms): 20 s on one shared H100.", "rev-vdW-DF2 relaxation of a slab, 6 runs (84 to 89 atoms): 23 to 298 s each on 16 vCPUs (AMD EPYC, Intel Xeon).", "rev-vdW-DF2 single point on a slab, with a search for lower electronic states, 3 runs (84 to 89 atoms): 23 to 313 s each on 16 vCPUs (AMD EPYC).", "r²SCAN+rVV10 single point on a slab, with a search for lower electronic states, 2 runs (84 to 89 atoms): 89 to 404 s each on 16 vCPUs (AMD EPYC, Intel Xeon).", "optB88-vdW single point on a slab, with a search for lower electronic states, 2 runs (84 to 89 atoms): 34 to 42 s each on 16 vCPUs (AMD EPYC).", "RPBE single point on a slab, with a search for lower electronic states, 2 runs (84 to 89 atoms): 37 to 137 s each on 16 vCPUs (AMD EPYC, Intel Xeon).", "rev-vdW-DF2 force constants of an adsorbate by finite differences in the DFT code (89 atoms): 546 s on 16 vCPUs (Intel Xeon)."]}